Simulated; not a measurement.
{"formula": "Mg7(HAsO4)4(AsO4)2", "space_group": "P-1", "property": "orbital make-up of the electronic states", "method": {"name": "r²SCAN, with Löwdin's projections of the states", "program": "our DFT code", "known_error": "In our tests on 61 crystals, our DFT code and VASP agreed within 0.05 eV on a centre and 1 point on a share nine times in ten, but another choice of orbitals often changes a share by 10 to 60% of itself, and typically moves a centre by 0.1 eV, or by 0.3 for an early metal's d and 0.7 for a metal's p."}, "notes": ["Our DFT code projects the states on free atoms' orbitals, made orthogonal by Löwdin's method, and our own script averages over energy, so counts and shares are approximate.", "A shell's centre is the mean energy of the middle 80% of its filled states, over all its element's atoms, and its marks are the means around their 10% and 90% points. Its count includes its share of the bonds, so a formally empty shell has one too.", "What a shell has below the lowest energy that is counted, as in the 2s bands of N, O and F, is left out, so its count can be short.", "Energies are from the valence-band top, and states are counted down to −12 eV, or −17 for As 4s. A shell may have gaps between its marks, so its centre is a mean and needn't be a level. Weight in a distant band can pull a mark far out, and the centre too.", "The shares of the highest filled and the lowest empty state are means over any states that are degenerate with them. Those within 0.3 eV can differ, since a flatter band nearby can outweigh that state.", "The remaining notes are on the crystal's structure and ground state.", "The gap in r²SCAN is typically 20 to 30% too narrow, by our tests."], "caution": "Some of these results are doubtful; see the notes after them.", "values": {"filled_shells": {"H 1s": {"electrons_per_atom": 0.4, "centre_eV": -6.76, "lower_mark_eV": -9.0, "upper_mark_eV": -4.0}, "As 4s": {"electrons_per_atom": 0.5, "centre_eV": -8.51, "lower_mark_eV": -9.2, "upper_mark_eV": -7.1}, "As 4p": {"electrons_per_atom": 1.2, "centre_eV": -4.64, "lower_mark_eV": -6.2, "upper_mark_eV": -2.7}, "O 2p": {"electrons_per_atom": 5.1, "centre_eV": -2.4, "lower_mark_eV": -6.0, "upper_mark_eV": -0.5}}, "shares_within_0.3_eV_of_the_valence_band_top_percent": {"O 2p": 98, "the rest": 1}, "shares_within_0.3_eV_of_the_conduction_band_bottom_percent": {"As 4s": 22, "O 2p": 16, "H 1s": 3, "As 4p": 1, "the rest": 58}, "shares_of_the_highest_filled_state_percent": {"O 2p": 99, "the rest": 1}, "shares_of_the_lowest_empty_state_percent": {"As 4s": 21, "O 2p": 13, "H 1s": 3, "the rest": 62}}, "structure": {"cell": {"a": 6.654, "b": 8.034, "c": 9.745, "alpha": 104.77, "beta": 107.96, "gamma": 101.11}, "sites": [["Mg", "1a", 0, 0, 0], ["Mg", "2i", 0.0557, 0.7096, 0.5146], ["Mg", "2i", 0.2758, 0.8059, 0.2865], ["Mg", "2i", 0.3822, 0.4598, 0.1104], ["H", "2i", 0.174, 0.8759, 0.8033], ["H", "2i", 0.3592, 0.4148, 0.5677], ["As", "2i", 0.0912, 0.5803, 0.8292], ["As", "2i", 0.2292, 0.1544, 0.7802], ["As", "2i", 0.4076, 0.2318, 0.3709], ["O", "2i", 0.0075, 0.185, 0.6604], ["O", "2i", 0.0595, 0.5431, 0.6448], ["O", "2i", 0.1161, 0.8001, 0.9082], ["O", "2i", 0.1323, 0.5465, 0.1591], ["O", "2i", 0.1975, 0.9247, 0.7176], ["O", "2i", 0.2202, 0.192, 0.9566], ["O", "2i", 0.2516, 0.0352, 0.233], ["O", "2i", 0.2586, 0.2988, 0.4833], ["O", "2i", 0.3193, 0.5286, 0.916], ["O", "2i", 0.3689, 0.7889, 0.5027], ["O", "2i", 0.4673, 0.2517, 0.77], ["O", "2i", 0.4723, 0.3976, 0.305]], "relaxed_in": "r²SCAN", "starting_structure": "a measured one from the Crystallography Open Database"}, "ground_state": {"method": "r²SCAN", "program": "our DFT code", "energy_above_hull_meV_per_atom": 0, "magnetic_order": "none"}, "notes_on_the_results": {"notes": ["The rest of the states lies in shells that aren't named, such as most elements' outer s, or in no orbital, as between the atoms. At the conduction-band bottom it is so large that the named shells are a poor description. Most metals' empty p shells aren't projected on, so their neighbours' counts and shares take in part of that weight."]}, "run_times": {"this_property": ["Our DFT code, r²SCAN single point with density of states (41 atoms, 48 k-points, 504-point k-mesh for the density of states): 2.2 min on 16 vCPUs (AMD EPYC)."]}}